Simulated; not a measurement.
{"formula": "Na6TlCl8", "space_group": "Fm-3m", "property": "magnetic ground state among collinear orders", "method": {"name": "r²SCAN+rVV10", "program": "dft", "known_error": "On insulators without a U in our tests, it told rightly whether a magnet has a net moment or is an antiferromagnet in 124 of 135, missed measured ordered moments by 0.4 μB on average, and gave an order to 9 of 22 that really have none. Its competing phases and elements may have used any of our builds. Put on one zero, their energies agreed within 0.13 meV per atom in nine of ten, but about one magnetic run in fifty ended in another state."}, "notes": ["The moments are spins alone, and a site's is that within a sphere whose radius is about 0.4 of its atom's shortest bond.", "A label such as Cl2 counts that element's sites, in the structure's order.", "The values with spin–orbit coupling rest on a further run, with no atom moved and the spins started along c. All the others leave it out."], "caution": "Some of these results are doubtful; see the notes after them.", "structure": {"cell": {"a": 11.194}, "sites": [["Na", "24d", 0, 0.25, 0.25], ["Tl", "4a", 0, 0, 0], ["Cl", "8c", 0.25, 0.25, 0.25], ["Cl", "24e", 0.2515, 0, 0]], "relaxed_in": "r²SCAN+rVV10", "starting_structure": "a calculated one from the Alexandria database"}, "values": {"magnetic_order": "antiferromagnetic", "kind_of_order_is_decided_in_this_method": true, "net_moment_μB_per_formula_unit": 0.0, "site_moments_μB": {"Tl": [0.26, -0.26], "Cl2": [0.08, -0.08]}, "with_spin_orbit": {"sizes_of_spin_moments_μB": {"Tl": 0.26}}, "without_it_on_the_same_k_points": {"sizes_of_spin_moments_μB": {"Tl": 0.26}}, "list_of_orders": [{"order": "the ground state's order (spins opposed in 2/3 of the Tl–Tl pairs at 7.92 Å)", "energy_meV_per_magnetic_atom": -21}, {"order": "spins opposed in half of the Tl–Tl pairs at 7.92 Å", "energy_meV_per_magnetic_atom": -15.9}, {"order": "parallel spins", "energy_meV_per_magnetic_atom": 0}, {"order": "no moments", "energy_meV_per_magnetic_atom": 24}]}, "ground_state": {"method": "r²SCAN+rVV10", "program": "dft", "energy_above_hull_meV_per_atom": 45}, "notes_on_the_results": {"notes": ["By their coarse meshes of k-points, the list's energies can be several meV off.", "Spins are opposed in 2/3 of the Tl–Tl pairs at 7.92 Å and in none at 11.19 Å. The spins form alternating (100) layers, 5.6 Å apart. With its spins parallel, the net moment is 0.84 μB per formula unit, which counts the spin outside the spheres too.", "This is the lowest state found from four collinear starts. The list's distances and energies, per Tl, are from rougher runs with fewer k-points, on the structure relaxed from parallel spins. With the full k-points, and relaxed only where that promised a gain, this state lies 20 meV per Tl below parallel spins. Relaxing this order promised next to no gain, so its structure is the one to which the parallel start relaxed.", "In r²SCAN+rVV10, a gap as narrow as this crystal's is often half the real one, or less.", "By the formula's charges, its Tl has a partly filled s shell, so in the real crystal those ions may split into two valences, and have no moments. In our tests the lowest forms of BaBiO₃, SrBiO₃ and BiO₂ had two Bi sites and no moments."]}}